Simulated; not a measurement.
{"formula": "BaGa2O3S", "space_group": "Imm2", "property": "infrared spectrum", "method": {"name": "r²SCAN, from the harmonic vibrations at Γ and the Born charges", "program": "dft", "known_error": "In our tests of r²SCAN on 200 measured infrared and Raman lines of 41 crystals, half of the frequencies were within 1.6% and nine in ten within 7%, soft ones worst, but no intensity was compared with a measurement."}, "notes": ["By symmetry, the optical modes are 8A2, seen in Raman spectra alone; and 11A1 + 10B1 + 10B2, seen in both Raman and infrared spectra.", "The lines are at their harmonic, transverse frequencies. Stability away from Γ wasn't calculated. Only some are described one by one, mostly the strongest. Intensities are areas, averaged over directions and for a mole of the formula as it's written. A relative one has the largest as 100. Brackets give the direction of the field that is absorbed. Only the main shares of the kinetic energy are given. A line with no motion named may still stretch bonds.", "The remaining notes are on the crystal's structure and ground state.", "The gap in r²SCAN is typically 20 to 30% too narrow, by our tests."], "values": {"infrared_active_lines": 31, "strongest_line_cm-1": 668, "its_intensity_km_per_mol": 644, "total_intensity_km_per_mol": 3785, "highest_polar_longitudinal_frequency_cm-1": 809, "lines": [{"frequency_cm-1": 68, "symmetry": "B2 (∥ b)", "relative_intensity": 5, "raman_active": true, "kinetic_energy": "Ba 90%"}, {"frequency_cm-1": 274, "symmetry": "B1 (∥ a)", "relative_intensity": 43, "raman_active": true, "kinetic_energy": "O 60%, Ga 28%"}, {"frequency_cm-1": 277, "symmetry": "B2 (∥ b)", "relative_intensity": 63, "raman_active": true, "kinetic_energy": "O 73%, Ga 23%"}, {"frequency_cm-1": 329, "symmetry": "A1 (∥ c)", "relative_intensity": 23, "raman_active": true, "kinetic_energy": "S 62%, O 22%, Ga 15%"}, {"frequency_cm-1": 478, "symmetry": "A1 (∥ c)", "relative_intensity": 42, "raman_active": true, "kinetic_energy": "O 87%", "motion": "stretches Ga–O"}, {"frequency_cm-1": 512, "symmetry": "B2 (∥ b)", "relative_intensity": 44, "raman_active": true, "kinetic_energy": "O 71%, Ga 27%", "motion": "stretches Ga–O"}, {"frequency_cm-1": 659, "symmetry": "B1 (∥ a)", "relative_intensity": 54, "raman_active": true, "kinetic_energy": "O 92%", "motion": "stretches Ga–O"}, {"frequency_cm-1": 668, "symmetry": "A1 (∥ c)", "relative_intensity": 100, "raman_active": true, "kinetic_energy": "O 87%", "motion": "stretches Ga–O"}, {"frequency_cm-1": 689, "symmetry": "B2 (∥ b)", "relative_intensity": 29, "raman_active": true, "kinetic_energy": "O 95%", "motion": "stretches Ga–O"}, {"frequency_cm-1": 776, "symmetry": "B1 (∥ a)", "relative_intensity": 53, "raman_active": true, "kinetic_energy": "O 95%", "motion": "stretches Ga–O"}], "all_absorbing_lines_cm-1": [68, 74, 88, 96, 102, 109, 113, 128, 162, 177, 186, 187, 222, 227, 239, 243, 274, 277, 289, 329, 335, 361, 371, 393, 478, 512, 521, 659, 668, 689, 776], "their_relative_intensities": [5, 8, 0, 13, 0, 8, 7, 1, 0, 4, 3, 18, 8, 2, 0, 5, 43, 63, 1, 23, 15, 12, 4, 11, 42, 44, 12, 54, 100, 29, 53]}, "structure": {"cell": {"a": 8.958, "b": 9.914, "c": 5.508}, "sites": [["Ba", "2a", 0, 0, 0], ["Ba", "2b", 0, 0.5, 0.3277], ["Ga", "8e", 0.195, 0.1878, 0.488], ["O", "4d", 0, 0.2013, 0.388], ["O", "8e", 0.2178, 0.1717, 0.8188], ["S", "4c", 0.3041, 0, 0.3302]], "relaxed_in": "r²SCAN", "starting_structure": "a calculated one, made by putting other elements into a structure from the Materials Project or the Crystallography Open Database and relaxing it with the learned potential PET-OMat"}, "ground_state": {"method": "r²SCAN", "program": "dft", "energy_above_hull_meV_per_atom": 14, "magnetic_order": "none"}, "notes_on_the_results": {"notes": ["The Born charges, as means over directions and each element's atoms, are 2.69 for Ba, 2.73 for Ga, −2.14 for O and −1.73 for S."]}, "run_times": {"this_property": ["r²SCAN DFPT Γ-point phonons, permittivity and Born charges with their ground state (14 atoms, 45 k-points, 96-point k-mesh for the field's response in a reduced basis): 85 s on one H100 GPU."]}}